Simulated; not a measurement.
{"formula": "CoIn2", "space_group": "P-1", "property": "plasma frequency and Fermi velocity", "method": {"name": "r²SCAN", "program": "The DFT code and BoltzTraP2 26.3.1", "known_error": "In our tests on 28 metals, its plasma frequencies missed the measured ones by 13% in the median and were mostly too high, most of all in the magnets Fe and FeSn, at 1.7 and 2.6 times the measured."}, "notes": ["These are the figures of the magnetic order that is given, and can change much with that order.", "The remaining notes are on the crystal's structure and ground state.", "r²SCAN puts the magnetic metals Cr, Fe and Co too low in energy beside many of their compounds, so one that has been made can seem unstable, most of all where that element is among its competing phases.", "r²SCAN can give a metal moments that are too large, or that the real one lacks, and can choose the wrong order."], "caution": "Some of these results are doubtful; see the notes after them.", "values": {"plasma_frequency_eV": null, "rms_fermi_velocity_1e5_m_per_s": null, "resistivity_times_mean_free_path_1e-16_ohm_m2": null, "spin_polarisation_of_current_percent": null}, "structure": {"cell": {"a": 5.322, "b": 9.301, "c": 9.375, "alpha": 75.49, "beta": 89.86, "gamma": 82.07}, "sites": [["Co", "2i", 0.0168, 0.0061, 0.2495], ["Co", "2i", 0.1108, 0.495, 0.3907], ["Co", "2i", 0.3887, 0.5058, 0.109], ["Co", "2i", 0.4798, 0.996, 0.2507], ["In", "2i", 0.1308, 0.4228, 0.8909], ["In", "2i", 0.1869, 0.2435, 0.6079], ["In", "2i", 0.1949, 0.2583, 0.2707], ["In", "2i", 0.2306, 0.0803, 0.9761], ["In", "2i", 0.2688, 0.92, 0.5238], ["In", "2i", 0.3026, 0.7432, 0.2298], ["In", "2i", 0.3161, 0.7565, 0.8917], ["In", "2i", 0.3697, 0.5745, 0.6104]], "relaxed_in": "r²SCAN", "starting_structure": "a measured one from the Crystallography Open Database"}, "ground_state": {"method": "r²SCAN", "program": "dft", "energy_above_hull_meV_per_atom": 54, "magnetic_order": "ferrimagnetic", "kind_of_order_is_decided_in_this_method": false}, "notes_on_the_results": {"notes": ["BoltzTraP2 interpolated the bands from 1951 irreducible k-points. The sums over the Fermi surface are at 300 K, without spin–orbit coupling. The plasma frequency is Drude's, unscreened. All electrons are taken to have one mean free path λ, which isn't calculated. Correlations that make electrons heavier are left out. The figures below failed a check, so they are only a guide, and aren't given as values.", "The plasma frequency is 2.94 eV at 21° from the normal to the bc plane, 2.55 at 18° from the normal to the ab plane and 2.50 at 7° from b, with a root mean square of 2.67. The root-mean-square velocity is 3.23 × 10⁵ m/s.", "The resistivity times λ is 23.7 × 10⁻¹⁶ Ω m² at 15° from the normal to the bc plane, 26.6 at 17° from the normal to the ac plane and 28.4 at 17° from c, with a harmonic mean of 26.1.", "The mean plasma frequency is 2.29 eV for the majority spin and 1.37 eV for the minority spin, which add in squares. In these sums the two spins have 0.20 and 0.29 states per eV and atom, with root-mean-square velocities of 4.33 and 2.16 × 10⁵ m/s. With one relaxation time, the current's spin polarisation is 47%, in favour of the majority spin.", "These figures aren't settled: between the two densest k-meshes that were used, the lowest, the middle and the highest plasma frequency differ by 0.15, 0.16 and 0.20 eV, and their root mean square by 6%.", "These figures fail our check of the slopes at some points, where the interpolated ones are about 8% too shallow.", "The remaining notes are on the crystal's structure and ground state.", "The crystal's relaxation began in space group Fddd with 12 atoms in the primitive cell, and didn't keep that symmetry.", "The magnetic order is undecided, since the lowest states are too close to rank with confidence."]}, "run_times": {"this_property": ["r²SCAN single point with band energies, 13 runs (24 atoms, 240 k-points, spin-polarised): from 19 min (bands at 82 k-points) to 53 min (bands at 322 k-points) on 32 vCPUs, summing to 9.2 h.", "BoltzTraP2, band interpolation and Boltzmann transport, 4 runs (24 atoms, 21 bands): from 4 s (82 irreducible k-points) to 22 s (1,951 irreducible k-points) on 4 vCPUs, summing to 35 s.", "Together these used 296 vCPU-hours."]}}